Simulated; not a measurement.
{"formula": "RbLiP2O6", "space_group": "Fdd2", "property": "orbital make-up of the electronic states", "method": {"name": "r²SCAN, with Löwdin's projections of the states", "program": "our DFT code", "known_error": "In our tests on 61 crystals, our DFT code and VASP agreed within 0.05 eV on a centre and 1 point on a share nine times in ten, but another choice of orbitals often changes a share by 10 to 60% of itself, and typically moves a centre by 0.1 eV, or by 0.3 for an early metal's d and 0.7 for a metal's p."}, "notes": ["Our DFT code projects the states on free atoms' orbitals, made orthogonal by Löwdin's method, and our own script averages over energy, so counts and shares are approximate.", "A shell's centre is the mean energy of the middle 80% of its filled states, over all its element's atoms, and its marks are the means around their 10% and 90% points. Its count includes its share of the bonds, so a formally empty shell has one too.", "What a shell has below the lowest energy that is counted, as in the 2s bands of N, O and F, is left out, so its count can be short.", "Energies are from the valence-band top, and states are counted down to −12 eV, or −17 for Rb 4p. A shell may have gaps between its marks, so its centre is a mean and needn't be a level. Weight in a distant band can pull a mark far out, and the centre too.", "The shares of the highest filled and the lowest empty state are means over any states that are degenerate with them. Those within 0.3 eV can differ, since a flatter band nearby can outweigh that state.", "These states are calculated without spin–orbit coupling, which would split Rb 4p.", "The remaining notes are on the crystal's structure and ground state.", "The gap in r²SCAN is typically 20 to 30% too narrow, by our tests."], "caution": "Some of these results are doubtful; see the notes after them.", "values": {"filled_shells": {"Rb 4p": {"electrons_per_atom": 6.0, "centre_eV": -8.07, "lower_mark_eV": -8.4, "upper_mark_eV": -7.7}, "P 3p": {"electrons_per_atom": 1.2, "centre_eV": -5.31, "lower_mark_eV": -9.8, "upper_mark_eV": -1.7}, "O 2p": {"electrons_per_atom": 5.1, "centre_eV": -2.55, "lower_mark_eV": -6.7, "upper_mark_eV": -0.3}}, "shares_within_0.3_eV_of_the_valence_band_top_percent": {"O 2p": 97, "P 3p": 1, "the rest": 2}, "shares_within_0.3_eV_of_the_conduction_band_bottom_percent": {"O 2p": 3, "the rest": 96}, "shares_of_the_highest_filled_state_percent": {"O 2p": 98, "P 3p": 1, "the rest": 2}, "shares_of_the_lowest_empty_state_percent": {"O 2p": 2, "the rest": 98}}, "structure": {"cell": {"a": 18.474, "b": 19.194, "c": 13.001}, "sites": [["Rb", "16b", 0.0034, 0.1294, 0], ["Rb", "16b", 0.12, 0.2735, 0.7664], ["Li", "16b", 0.0226, 0.0908, 0.2735], ["Li", "16b", 0.1022, 0.0116, 0.7971], ["P", "16b", 0.0143, 0.3431, 0.9883], ["P", "16b", 0.0202, 0.3868, 0.2079], ["P", "16b", 0.0808, 0.2479, 0.2477], ["P", "16b", 0.1199, 0.4732, 0.7147], ["O", "16b", 0.0164, 0.304, 0.2285], ["O", "16b", 0.025, 0.3893, 0.8983], ["O", "16b", 0.0348, 0.391, 0.0857], ["O", "16b", 0.0487, 0.1792, 0.2235], ["O", "16b", 0.0512, 0.2743, 0.9937], ["O", "16b", 0.0532, 0.0855, 0.7292], ["O", "16b", 0.057, 0.4319, 0.6778], ["O", "16b", 0.0714, 0.1682, 0.5085], ["O", "16b", 0.0844, 0.4174, 0.2594], ["O", "16b", 0.0875, 0.259, 0.3704], ["O", "16b", 0.1013, 0.0201, 0.9461], ["O", "16b", 0.1086, 0.0296, 0.2916]], "relaxed_in": "r²SCAN", "starting_structure": "a measured one from the Crystallography Open Database"}, "ground_state": {"method": "r²SCAN", "program": "our DFT code", "energy_above_hull_meV_per_atom": 0, "magnetic_order": "none"}, "notes_on_the_results": {"notes": ["The highest energy at which Rb 4p holds most of the states is −7.74 eV, and the next band begins 1.90 eV above that.", "The rest of the states lies in shells that aren't named, such as most elements' outer s, or in no orbital, as between the atoms. At the conduction-band bottom it is so large that the named shells are a poor description. Most metals' empty p shells aren't projected on, so their neighbours' counts and shares take in part of that weight."]}, "run_times": {"this_property": ["Our DFT code, r²SCAN single point with density of states (80 atoms, 3×3×3 k-mesh, 6×6×6 k-mesh for the density of states): 10 min on 16 vCPUs (AMD EPYC)."]}}